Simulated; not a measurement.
{"material": "A free film of tetragonal (P4₂/nmc) ZrO2 with (001) faces, 8 layers of cations thick, at its crystal's own lattice, with 2 × (O replaced by 2 F) on each face of the cell", "series": ["A free film of tetragonal (P4₂/nmc) ZrO2 with (001) faces, 8 layers of cations thick, at its crystal's own lattice, with both faces ended alike. What changes is the ending.", "A free film of tetragonal (P4₂/nmc) ZrO2 with (001) faces, at its crystal's own lattice, with 2 × (O replaced by 2 F) on each face of the cell. What changes is the thickness.", "A free film of a compound in the phase tetragonal (P4₂/nmc) with (001) faces, 8 layers of cations thick, at its crystal's own lattice, with 2 × (O replaced by 2 F) on each face of the cell. What changes is the compound.", "A free film of ZrO2 with faces that come from the fluorite cube's {100}, 8 layers of cations thick, at its crystal's own lattice, with 2 × (O replaced by 2 F) on each face of the cell. What changes is the phase and its face."], "method": "Plane-wave PAW DFT in VASP 6.6.1, with static nuclei and a 600 eV cutoff, on a neutral periodic film of Zr16O28F8 with 14 Å of vacuum and a dipole correction. It was cut from the crystal's r²SCAN+rVV10 structure (indexed on a cell of 3.595, 3.595 and 5.204 Å at 90.0°, 90.0° and 90.0°), with a face of 5.084 × 5.084 Å at 90.0°. Energies are on a 2×2 k-mesh that is shifted off Γ. Levels are on a 2×2 one with Γ, which can miss a band's edge, and so are HSE06's energies, as differences from r²SCAN+rVV10's. One-shot HSE06 is HSE06's energy and levels on r²SCAN+rVV10's orbitals, without self-consistency. There is no vibrational energy, substrate or electrode. The learned potential PET-MAD, with an electrostatic term of ours, relaxed 519 arrangements of a face on 1 cut of the crystal, with the inside held, and then 48 whole films. It also relaxed 1 start made from the forms that like films take at another thickness or strain, in a smaller cell or in a like compound. This film comes from such a start. With steps from PET-MAD, r²SCAN+rVV10 relaxed 8 structures, and this is the lowest that keeps the phase. The others ended -0.49, -0.49, -0.52, -0.53, -0.55, -1.25 and -1.25 eV from it. One that only DFT keeps may have little or no barrier against leaving its phase. No larger cell was searched, and no other phase unless this film or a like one fell into it. Every atom was free, with no symmetry. The other functionals' values are single points on that structure and on its crystal's. By our own marks, a film keeps its phase if at most a twentieth of its middle layers' bonds break, as few are new, and as vectors they lie within 0.3 Å of the crystal's on average, and keep 40% of the differences between their lengths. A bond that moves by over 1.2 Å counts as broken.", "known_errors": ["We have no measured energy for this sort of ending.", "The crystals' ionisation energies in HSE06, one-shot or self-consistent, against 9 from photoemission on oxides and GaN: 7% off on average (our mark is 10%), and 3 are too large in size; the changes between them are 71% off (mark 50%), and 24 of 27 go the right way. This missed our marks.", "A search with twice the effort, from another seed, found a lower form, by over 0.02 J/m², in 3 of 34 films with an ending or moved ions that keep their phase. The largest gain was 0.09 J/m², or 8% of their mean surface energy.", "The records give the forms so found, but a film with no such start may have missed as much.", "In PBEsol, Quantum ESPRESSO's energies for each area differ from VASP's by 1.1% on average, in 82 of our bare films.", "On average over the 319 of our bare ZrO2 films that had both, one-shot HSE06 differs from self-consistent HSE06 by 0.2% in the energy for each area, +0.05 eV (+0.6%) in the ionisation energy and +0.12 eV (+2.4%) in the gap."], "doubts": ["Some of these results are doubtful; see the notes after them."], "thickness_at_the_crystal's_density_nm": 2.08, "r²SCAN+rVV10_phase": "Of the 80 bonds that its middle has as cut, it has broken 0, and it has made 0 new. As vectors they lie 0.07 Å from the crystal's, and have 86% of the differences between their lengths. The coordination there is 7.0. So it keeps its phase. It is only metastable, as another film that was found lies 1.25 eV a cell (78 meV per cation) lower in r²SCAN+rVV10, at the same lattice. Of the 80 bonds that that one's middle has as cut, it has broken 0, and it has made 0 new. As vectors they lie 0.34 Å from the crystal's, and have -0% of the differences between their lengths. The coordination there is 7.1. So it has left its phase, as it was cut. Of the compound's crystals that we calculated, each turned and strained to fit, the nearest to its middle is tetragonal (P4₂/nmc), with the atoms a root-mean-square 0.03 Å off, and the next is cubic P-43m (the rhombohedral R3m phase before any strain), at 0.16 Å. So it may be the same phase turned or shifted.", "energies": {"about": "The film's energy over that of its crystal and the gases, for the area of its two faces, so it's their mean. The cell takes up 8 HF and gives off 4 H2O, as free molecules at 0 K.", "surface_energy_J_per_m2": {"r²SCAN+rVV10": -0.866, "r²SCAN": -1.002, "PBEsol": -0.776, "LDA": -0.975, "one-shot HSE06": -0.825, "HSE06": -0.832}, "the_compound's_usual_phase": "monoclinic (P2₁/c)", "the_film's_energy_over_that_phase's_crystal_and_the_gases_meV_per_cation": {"r²SCAN+rVV10": -113.8, "r²SCAN": -122.3, "PBEsol": -77.9, "LDA": -141.9, "one-shot HSE06": -69.8, "HSE06": -72.5}, "its_own_crystal's_part_of_that_meV_per_cation": {"r²SCAN+rVV10": 60.9, "r²SCAN": 79.8, "PBEsol": 78.7, "LDA": 54.7, "one-shot HSE06": 96.6, "HSE06": 95.3}, "coverage": "7.74 × (O replaced by 2 F) per nm²", "energy_of_the_change_from_the_bare_film_eV": {"for": "each (O replaced by 2 F)", "r²SCAN+rVV10": -2.03, "r²SCAN": -1.926, "PBEsol": -1.719, "LDA": -2.129, "one-shot HSE06": -1.69, "HSE06": -1.699, "methods_agree_on_the_sign": "yes"}}, "r²SCAN+rVV10_stress": {"about": "The film's stress beyond its crystal's, as the mean of its two faces. It's positive where a face would shrink, and x is along the cell's first axis.", "surface_stress_N_per_m": {"xx": -1.67, "yy": -1.64, "xy": -0.06}}, "levels_eV": {"the_top's_vacuum_over_the_bottom's": {"r²SCAN+rVV10": -0.01, "r²SCAN": -0.01, "PBEsol": -0.01, "LDA": -0.01, "HSE06": -0.01}, "about_the_edges": "Against the vacuum beside each face. The film's own edges are its last filled and first empty levels, wherever in the film they lie. The crystal's edges are those of the bulk, placed by the mean potential at the middle layers' cations, so they leave out surface states and confinement.", "the_film's_own_edges": {"r²SCAN+rVV10": {"top": {"ionisation_energy": 8.44, "electron_affinity": 4.07}, "bottom": {"ionisation_energy": 8.45, "electron_affinity": 4.08}, "gap": 4.37}, "one-shot HSE06": {"top": {"ionisation_energy": 9.24, "electron_affinity": 3.56}, "bottom": {"ionisation_energy": 9.25, "electron_affinity": 3.57}, "gap": 5.68}, "HSE06": {"top": {"ionisation_energy": 9.26, "electron_affinity": 3.74}, "bottom": {"ionisation_energy": 9.27, "electron_affinity": 3.75}, "gap": 5.52}}, "the_crystal's_edges": {"r²SCAN+rVV10": {"top": {"ionisation_energy": 8.75, "electron_affinity": 4.17}, "bottom": {"ionisation_energy": 8.76, "electron_affinity": 4.18}, "gap": 4.58}, "one-shot HSE06": {"top": {"ionisation_energy": 9.47, "electron_affinity": 3.67}, "bottom": {"ionisation_energy": 9.48, "electron_affinity": 3.67}, "gap": 5.8}, "HSE06": {"top": {"ionisation_energy": 9.56, "electron_affinity": 3.85}, "bottom": {"ionisation_energy": 9.57, "electron_affinity": 3.85}, "gap": 5.71}}, "change_in_the_crystal's_ionisation_energy_from_the_bare_film_as_the_faces'_mean": {"r²SCAN+rVV10": 0.6, "one-shot HSE06": 0.61, "HSE06": 0.67, "methods_agree_on_the_sign": "yes"}}, "r²SCAN+rVV10_structure": {"about": "Coordinations are Hoppe's effective ones, with their weighted bond lengths. An anion's charge is Bader's, with its hydrogens'. A face's anions are those down to 1.2 Å under its outer layer of cations.", "space_group_within_0.05_A": "P1", "its_cut_leaves_two_like_faces": true, "the_crystal": {"coordination": 6.7, "bond_A": 2.156, "bader_charge_e": 2.69, "anions": ["8 O on 4 cations at 2.23 Å, -1.34 e"]}, "layers_of_cations_from_the_top": {"coordination": [6.5, 6.9, 7.0, 6.9, 6.9, 7.0, 6.9, 6.5], "bond_A": [2.092, 2.162, 2.168, 2.167, 2.167, 2.168, 2.162, 2.093], "bader_charge_e": [2.73, 2.7, 2.69, 2.69, 2.69, 2.69, 2.7, 2.73]}, "spacings_between_them_A": [2.798, 2.576, 2.591, 2.594, 2.591, 2.576, 2.799], "their_changes_from_the_crystal's_percent": [7.5, -1.0, -0.4, -0.3, -0.4, -1.0, 7.6], "each_face's_anions_and_any_foreign_ones_inside": {"top": ["3 F on 2 cations at 2.11 Å, -0.75 e", "1 O on 2 cations at 1.93 Å, -1.15 e"], "bottom": ["3 F on 2 cations at 2.11 Å, -0.75 e", "1 O on 2 cations at 1.93 Å, -1.15 e"], "inside": ["2 F on 3 cations at 2.26 Å, -0.81 e"]}, "cell_A": [[5.084, 0.0, 0.0], [0.0, 5.084, 0.0], [0.0, 0.0, 35.0]], "fractional_positions": {"F": "0.7467 0.7291 0.7995; 0.6344 0.2201 0.7845; 0.1042 0.3462 0.7801; 0.3474 0.2799 0.7219; 0.7223 0.1524 0.2780; 0.6562 0.3942 0.2197; 0.7816 0.8642 0.2155; 0.2725 0.7521 0.2005", "O": "0.2477 0.8429 0.7914; 0.7045 0.7239 0.7278; 0.2111 0.7676 0.7188; 0.8354 0.1924 0.7122; 0.7780 0.7324 0.6540; 0.2454 0.2315 0.6540; 0.2804 0.7384 0.6428; 0.7415 0.2243 0.6407; 0.7592 0.7360 0.5810; 0.2673 0.2339 0.5804; 0.2584 0.7367 0.5678; 0.7691 0.2339 0.5671; 0.7646 0.7359 0.5070; 0.2635 0.2352 0.5067; 0.2652 0.7361 0.4933; 0.7632 0.2351 0.4930; 0.7670 0.7310 0.4330; 0.2640 0.2410 0.4323; 0.7670 0.2327 0.4195; 0.2650 0.7401 0.4192; 0.7767 0.7574 0.3593; 0.2631 0.2193 0.3573; 0.2690 0.7216 0.3461; 0.7699 0.2534 0.3460; 0.8091 0.6640 0.2878; 0.2343 0.2879 0.2813; 0.2779 0.7945 0.2722; 0.1591 0.2510 0.2086", "Zr": "0.4437 0.5670 0.7670; 0.9511 0.9796 0.7623; 0.0140 0.4911 0.6853; 0.5255 0.9813 0.6841; 0.0167 0.9867 0.6117; 0.5112 0.4840 0.6105; 0.5144 0.9851 0.5373; 0.0133 0.4855 0.5368; 0.5143 0.4869 0.4632; 0.0157 0.9862 0.4628; 0.5173 0.9880 0.3895; 0.0145 0.4827 0.3883; 0.0203 0.9738 0.3159; 0.5104 0.4855 0.3148; 0.0221 0.5477 0.2377; 0.4351 0.0551 0.2331"}}, "notes_on_the_results": {"doubts": ["Any faces with which it leaves its phase are passed over, so its faces needn't be those that it has at other thicknesses.", "No barrier towards the lower film was calculated, so this one may only rest on a shoulder on the way there."]}, "run_times": ["a crystal's r²SCAN+rVV10 relaxation in VASP, with steps from PET-MAD, 10 runs (12 to 24 atoms): 274 to 1,537 s each on 16 vCPUs (AMD EPYC, Intel Xeon).", "a search of the faces with the learned potential PET-MAD, 5 runs (48 to 52 atoms): 147 to 295 s each on 16 vCPUs (AMD EPYC, Intel Xeon).", "a film's r²SCAN+rVV10 relaxation in VASP, with steps from PET-MAD, 11 runs (48 to 52 atoms): 805 to 2,129 s each on 16 vCPUs (AMD EPYC, Intel Xeon).", "relaxations with the learned potential PET-MAD, 3 runs (48 to 52 atoms): 41 to 62 s each on 8 vCPUs (AMD EPYC, Intel Xeon).", "a film's single points in VASP, in r²SCAN+rVV10, r²SCAN, PBEsol and the LDA, with Bader's charges by critic2, 2 runs (48 to 52 atoms): 1,029 to 1,553 s each on 16 vCPUs (AMD EPYC, Intel Xeon).", "a film's one-shot HSE06 single point in VASP, after one in r²SCAN+rVV10, 2 runs (48 to 52 atoms): 485 to 697 s each on 16 vCPUs (AMD EPYC, Intel Xeon).", "a film's HSE06 single point in VASP, after one in r²SCAN+rVV10, 2 runs (48 to 52 atoms): 4,305 to 6,076 s each on 32 vCPUs (AMD EPYC, Intel Xeon).", "a crystal's single points in VASP, in r²SCAN+rVV10, r²SCAN, PBEsol and the LDA, with Bader's charges by critic2 (12 atoms): 151 s on 8 vCPUs (AMD EPYC).", "a crystal's one-shot HSE06 single point in VASP, after one in r²SCAN+rVV10, 3 runs (12 atoms): 97 to 197 s each on 8 vCPUs (AMD EPYC).", "a crystal's HSE06 single point in VASP, after one in r²SCAN+rVV10 (12 atoms): 714 s on 16 vCPUs (AMD EPYC).", "a crystal's single points in VASP, in r²SCAN+rVV10, r²SCAN, PBEsol and the LDA, with Bader's charges by critic2, 2 runs (12 atoms): 155 to 179 s each on 16 vCPUs (AMD EPYC).", "a crystal's HSE06 single point in VASP, after one in r²SCAN+rVV10, 2 runs (12 atoms): 952 to 1,148 s each on 32 vCPUs (AMD EPYC).", "a molecule's r²SCAN+rVV10 relaxation in VASP, and its single points in the other functionals, 2 runs (2 to 3 atoms): 457 to 496 s each on 16 vCPUs (AMD EPYC).", "a crystal's r²SCAN+rVV10 relaxation in VASP, with steps from PET-MAD, 2 runs (12 atoms): 330 to 446 s each on 8 vCPUs (Intel Xeon)."]}